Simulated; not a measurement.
{"formula": "TmCuSi", "space_group": "P6_3/mmc", "property": "shifts of the vibrations at Γ with pressure", "method": {"name": "harmonic modes at Γ, from force constants by perturbation theory in r²SCAN, in cells with 2% less and more volume, with the shape and atoms relaxed", "program": "Our DFT code, with our own scripts for the modes and their slopes", "known_error": "In our only test on a metal, Sb, the slope was nearly twice the measured one, while in 14 insulators without moments, half of 62 measured slopes, all under 10 cm⁻¹ per GPa, were met within 0.4."}, "notes": ["A Grüneisen parameter is −d ln ν/d ln V, and a slope is that times the frequency over the bulk modulus, both at zero pressure and 0 K.", "Under 50 cm⁻¹ neither a Grüneisen parameter nor a slope counts as a value, since a small error in the forces can change them much.", "In our tests, two codes' Grüneisen parameters differed by up to 0.15 for lines above 170 cm⁻¹, and mostly by up to 0.4 for those from 90 to 150, and none under 90 was compared. For a line near 90 cm⁻¹ that pressure softens fast, they were −5.9 and −4.4.", "In our tests on 20 non-magnetic metals in r²SCAN, 1.5 times the k-points along each axis changed the highest line's Grüneisen parameter by 3% or less in 18, and by 10 and 14% in the other two.", "The k-points can move a metal's low modes far: in our tests a denser mesh raised one by half in one metal, and made a large imaginary one real in another.", "Our tests of these vibrations against measurement had no crystal with a partly filled 4f shell in the core.", "The remaining notes are on the crystal's structure and ground state.", "Tm is calculated as trivalent, with its 4f electrons held in the core, so their moment and levels are left out. Its PAW file is pslibrary's, regenerated with an added f projector that was set by agreement with VASP."], "caution": "Some of these results are doubtful; see the notes after them.", "values": {"highest_mode_slope_cm-1_per_GPa": 4.7, "highest_mode_gruneisen_parameter": 1.38, "least_gruneisen_parameter_of_modes_from_50_cm-1": 0.8, "modes": [{"frequency_cm-1": 43, "symmetry": "A2u", "allowed_in": "infrared", "gruneisen_parameter": null, "slope_cm-1_per_GPa": null, "kinetic_energy_and_motion": "Cu 64%, Si 28%"}, {"frequency_cm-1": 96, "symmetry": "E2u", "allowed_in": "neither Raman nor infrared", "gruneisen_parameter": 2.1, "slope_cm-1_per_GPa": 2.0, "kinetic_energy_and_motion": "Tm 100%"}, {"frequency_cm-1": 110, "symmetry": "B1g", "allowed_in": "neither Raman nor infrared", "gruneisen_parameter": 0.8, "slope_cm-1_per_GPa": 0.9, "kinetic_energy_and_motion": "Cu 100%"}, {"frequency_cm-1": 126, "symmetry": "E2g", "allowed_in": "Raman", "gruneisen_parameter": 2.1, "slope_cm-1_per_GPa": 2.6, "kinetic_energy_and_motion": "Cu 81%, Si 19%"}, {"frequency_cm-1": 138, "symmetry": "B2u", "allowed_in": "neither Raman nor infrared", "gruneisen_parameter": 2.1, "slope_cm-1_per_GPa": 2.9, "kinetic_energy_and_motion": "Tm 100%"}, {"frequency_cm-1": 149, "symmetry": "E1u", "allowed_in": "infrared", "gruneisen_parameter": 2.2, "slope_cm-1_per_GPa": 3.2, "kinetic_energy_and_motion": "Cu 56%, Tm 34%"}, {"frequency_cm-1": 161, "symmetry": "A2u", "allowed_in": "infrared", "gruneisen_parameter": 1.7, "slope_cm-1_per_GPa": 2.8, "kinetic_energy_and_motion": "Si 61%, Tm 28%"}, {"frequency_cm-1": 239, "symmetry": "B1g", "allowed_in": "neither Raman nor infrared", "gruneisen_parameter": 0.91, "slope_cm-1_per_GPa": 2.1, "kinetic_energy_and_motion": "Si 100%"}, {"frequency_cm-1": 334, "symmetry": "E1u", "allowed_in": "infrared", "gruneisen_parameter": 1.47, "slope_cm-1_per_GPa": 4.8, "kinetic_energy_and_motion": "Si 80%, Cu 19%; stretches Cu–Si"}, {"frequency_cm-1": 349, "symmetry": "E2g", "allowed_in": "Raman", "gruneisen_parameter": 1.38, "slope_cm-1_per_GPa": 4.7, "kinetic_energy_and_motion": "Si 81%, Cu 19%; stretches Cu–Si"}], "bulk_modulus_GPa": 102, "percent_change_of_axes_for_1_percent_of_volume": {"a": 0.19, "c": 0.62}}, "structure": {"cell": {"a": 4.075, "c": 7.395}, "sites": [["Tm", "2a", 0, 0, 0], ["Cu", "2c", "1/3", "2/3", 0.25], ["Si", "2d", "1/3", "2/3", 0.75]], "relaxed_in": "r²SCAN", "starting_structure": "a measured one from the Crystallography Open Database"}, "ground_state": {"method": "r²SCAN", "program": "our DFT code", "energy_above_hull_meV_per_atom": 0, "magnetic_order_without_4f_moments": "none"}, "notes_on_the_results": {"notes": ["The line at 43 cm⁻¹ would turn imaginary within the range of volume, so its slope holds only close to the relaxed crystal.", "If it's really a metal, free electrons largely hide the infrared lines.", "A separate calculation of its harmonic spectrum, by frozen waves, found no imaginary mode at its own wavevectors."]}, "run_times": {"this_property": ["Our DFT code, r²SCAN relaxation in a fixed cell, 5 runs (6 atoms, 1,008 k-points, 1 step): 6 to 8 s each on 16 vCPUs (Intel Xeon), summing to 34 s.", "Our DFT code, r²SCAN DFPT Γ-point phonons with their ground state, 3 runs (6 atoms, 1,008 k-points): 2.5 to 2.8 min each on 16 vCPUs (Intel Xeon), summing to 8.0 min.", "Together these used 2.3 vCPU-hours."]}}